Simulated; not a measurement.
{"material": "amorphous SiO₂/largely crystalline HfO₂ with an oxide layer of 75% Be and 25% Mg", "family": "dipole layers between amorphous silica and largely crystalline hafnia", "design": {"dopant": "Be", "codopant": "Mg", "share": 25}, "added_cations_1e14_per_cm2": {"Be": 5.44, "Mg": 1.81}, "method": "Learned potentials made this structure. NEP89 quenched the two films, and PET-MAD relaxed them, and then, with every mass set to 25 u, melted the middle of the stack at 5000 K, held it at 3200 K for 4.5 ps, cooled it to 1400 K in 9 ps and then to 100 K, and relaxed it. r²SCAN at 500 eV (PAW, Γ point, dipole correction) then relaxed it for up to 12 steps, towards 0.12 eV/Å. Atoms tagged 0 stayed where the potentials put them, and those tagged 2 moved as one body. The undoped stacks' and crystalline oxides' values were calculated beforehand in the DFT code, with the same PAW files. A threshold shift is the vacuum step of a blank, which is the same stack with a layer of HfO₂, less this stack's.", "check_against_measurements": "This method missed its check: for six elements, differences between mean shifts were 0.32 V off, where 0.25 was allowed and predicting no change gives 0.44. That supports a large change's direction, and not its size. The other quantities are unchecked. No measured shift was compared for Be.", "limits": "There is no silicon channel, gate metal or fixed charge, and the layer was put at the interface by hand. The potentials have no explicit long-range electrostatics. PET-MAD's energies favour large dipoles more than r²SCAN's do, so it probably exaggerates differences between layers. The slab's free faces can set its gap. The melt's height is fixed by an assumed volume for each oxide, which the added thickness mostly repeats.", "note": "This is one small glass. Its step scatters from glass to glass by 0.6 to 1.2 V, depending on the layer, so only the mean of many is a prediction. A state's shares are as the DFT code divides it among the atoms, and another division would give other shares.", "zero_of_the_shifts": "The blank only adds HfO₂ to HfO₂, which should shift nothing, yet its vacuum step lies 0.26 ± 0.05 V from that of the stack with no layer, for an unknown cause. So the zero of these shifts is unsure by about that much, and those from the blank were mostly more negative than the measured ones.", "threshold_shift_of_all_cells_V": {"mean": 0.016, "standard_error": 0.08, "cells": 127, "mean_from_the_stack_with_no_layer": 0.277}, "r2SCAN": {"vacuum_step_hafnia_less_silica_eV": -2.313, "slab_gap_eV": 3.129, "highest_filled_state_shares": {"O": 0.94, "Si": 0.04, "Hf": 0.0, "Be": 0.0, "Mg": 0.01}, "lowest_empty_state_shares": {"O": 0.39, "Si": 0.0, "Hf": 0.61, "Be": 0.0, "Mg": 0.0}, "threshold_shift_V": 0.788, "largest_force_left_eV_per_angstrom": 0.101, "dopants": {"Be": {"effective_coordination_number": 3.22, "oxygen_bond_angstrom": 1.6, "share_of_its_oxygens_on_Si": 0.56, "share_of_its_oxygens_on_Hf": 0.44}, "Mg": {"effective_coordination_number": 3.75, "oxygen_bond_angstrom": 1.985, "share_of_its_oxygens_on_Si": 0.67, "share_of_its_oxygens_on_Hf": 0.56}}, "Si_O_Si_bridges": 40, "oxygens_on_one_Si": 16, "O_O_bonds": 0}, "structure_from_the_learned_potentials": {"cell_angstrom": [10.5, 10.5, 28.0], "elements": "O Si Si O O O Si O O O O Si O Si Si O Si Si O O O Si Si O O O O O O O O O Si O O O Si Si O O O Si O O O O Si O Si O Si O O O O Si O O Si Si O O Si Si O O Si O Si O O O Hf O O Hf O O Hf O O O Hf Hf Hf O O Hf O O Hf O O Hf O O O Hf O O O O O O Hf Hf O O O O O O O O O O O Hf Hf O O O O O O Hf Hf O O Hf O O Hf Hf Hf O O O O Hf O Hf Hf Hf O Be Be O Mg Be Be O O Mg Be O Be O O O", "tags": "1101111001111010111110111011011110010100000000110000011001111100100100001221221122211221221112221111111221112112122212211121221222112222211112211111111111111111", "positions_angstrom": [[1.626, 2.693, 9.814], [1.962, 8.277, 9.611], [0.545, 3.571, 9.036], [0.443, 2.477, 12.426], [10.096, 4.229, 10.207], [0.506, 3.712, 18.47], [7.214, 1.286, 13.49], [4.433, 6.752, 5.449], [5.133, 9.379, 5.945], [8.883, 9.464, 10.836], [4.848, 5.446, 9.684], [8.698, 4.953, 10.621], [0.072, 10.21, 12.756], [8.955, 9.348, 7.086], [5.98, 9.161, 12.168], [5.259, 4.156, 5.505], [3.283, 4.989, 12.747], [10.121, 8.921, 11.752], [3.839, 6.507, 12.524], [5.113, 1.641, 10.564], [8.6, 5.122, 12.212], [8.358, 6.497, 8.339], [3.578, 7.769, 13.523], [8.662, 1.461, 12.801], [6.229, 2.465, 13.0], [4.256, 7.725, 7.886], [8.8, 6.43, 9.891], [1.88, 4.622, 12.104], [6.817, 6.023, 8.263], [6.658, 10.315, 13.069], [9.768, 7.85, 12.943], [6.737, 7.76, 12.225], [5.971, 0.564, 9.668], [9.848, 2.943, 8.062], [9.446, 10.3, 8.3], [4.415, 9.029, 12.738], [4.066, 5.213, 5.883], [1.149, 1.741, 11.033], [5.896, 3.523, 7.915], [5.955, 1.586, 5.99], [10.474, 4.151, 5.772], [6.244, 3.152, 6.37], [1.408, 8.662, 8.123], [2.59, 8.597, 5.882], [10.284, 9.016, 6.16], [8.441, 7.936, 7.66], [1.784, 4.708, 15.295], [10.285, 1.077, 10.388], [6.064, 0.06, 6.604], [7.864, 3.404, 6.183], [1.165, 8.214, 6.59], [2.559, 4.74, 5.436], [1.379, 4.453, 7.939], [7.564, 0.918, 9.69], [2.319, 0.991, 11.714], [1.242, 4.994, 6.387], [0.971, 6.608, 6.418], [2.522, 6.709, 9.493], [10.198, 1.242, 13.275], [9.042, 0.226, 9.798], [5.754, 9.722, 10.645], [7.287, 4.253, 10.069], [9.262, 3.897, 6.847], [3.867, 6.323, 8.676], [3.112, 9.255, 9.964], [5.434, 0.229, 8.103], [4.122, 8.143, 6.288], [0.75, 8.368, 10.741], [6.134, 4.733, 8.977], [9.126, 5.378, 7.489], [7.634, 10.082, 6.446], [3.843, 5.244, 7.482], [4.112, 2.341, 16.775], [5.625, 7.547, 20.748], [5.624, 10.271, 20.554], [0.422, 2.178, 17.108], [9.125, 7.547, 20.746], [7.377, 5.061, 22.509], [7.663, 6.488, 13.351], [3.897, 0.48, 18.92], [9.127, 10.27, 20.555], [0.374, 2.62, 22.559], [9.125, 3.768, 22.136], [9.297, 5.042, 18.373], [7.432, 1.988, 16.954], [3.874, 5.062, 22.509], [9.123, 2.296, 20.746], [0.595, 7.606, 16.953], [3.874, 7.87, 22.561], [7.374, 2.619, 22.564], [8.974, 9.966, 18.48], [0.068, 8.627, 15.379], [1.674, 5.89, 16.488], [9.126, 9.017, 22.138], [0.375, 7.869, 22.561], [0.376, 10.312, 22.512], [5.285, 8.541, 17.279], [2.158, 4.929, 18.393], [9.221, 6.586, 17.071], [6.158, 5.272, 14.028], [2.034, 3.472, 16.347], [7.34, 8.77, 18.919], [0.488, 1.011, 18.878], [0.374, 5.062, 22.509], [2.125, 3.767, 22.136], [7.244, 7.496, 17.169], [3.781, 6.158, 18.911], [7.552, 1.265, 15.072], [7.375, 10.31, 22.512], [7.366, 5.919, 18.811], [4.33, 7.524, 14.996], [9.126, 5.021, 20.552], [2.22, 1.093, 16.95], [2.126, 10.27, 20.554], [5.625, 5.021, 20.553], [5.625, 2.296, 20.749], [5.561, 0.883, 16.902], [5.625, 3.768, 22.136], [7.374, 6.432, 21.036], [4.437, 3.867, 12.455], [8.871, 3.479, 17.159], [0.273, 8.999, 18.353], [2.125, 2.296, 20.746], [7.384, 0.935, 18.817], [3.875, 2.62, 22.562], [3.874, 1.181, 21.037], [5.442, 5.001, 18.398], [7.375, 7.869, 22.563], [2.124, 5.021, 20.553], [2.125, 9.017, 22.137], [10.458, 1.303, 14.851], [2.573, 8.567, 17.147], [0.374, 6.431, 21.035], [5.626, 9.018, 22.138], [0.373, 1.181, 21.036], [2.124, 7.548, 20.745], [3.875, 10.311, 22.512], [9.291, 0.928, 17.068], [3.747, 3.671, 18.308], [2.084, 10.193, 18.381], [6.092, 3.299, 17.61], [7.374, 1.182, 21.038], [3.874, 6.432, 21.035], [5.715, 10.092, 18.446], [8.241, 9.213, 16.716], [5.7, 6.362, 15.174], [0.538, 8.237, 13.958], [4.77, 3.059, 15.164], [9.292, 10.229, 15.441], [5.208, 2.652, 11.785], [5.434, 3.751, 13.871], [0.505, 6.246, 18.876], [0.495, 4.448, 14.391], [3.7, 10.385, 11.251], [0.78, 4.006, 12.926], [3.077, 5.008, 14.401], [3.996, 8.169, 16.458], [2.035, 8.092, 13.702], [5.734, 6.006, 16.731], [7.173, 7.285, 15.12]]}, "structure_after_r2SCAN": {"cell_angstrom": [10.5, 10.5, 28.0], "elements": "O Si Si O O O Si O O O O Si O Si Si O Si Si O O O Si Si O O O O O O O O O Si O O O Si Si O O O Si O O O O Si O Si O Si O O O O Si O O Si Si O O Si Si O O Si O Si O O O Hf O O Hf O O Hf O O O Hf Hf Hf O O Hf O O Hf O O Hf O O O Hf O O O O O O Hf Hf O O O O O O O O O O O Hf Hf O O O O O O Hf Hf O O Hf O O Hf Hf Hf O O O O Hf O Hf Hf Hf O Be Be O Mg Be Be O O Mg Be O Be O O O", "tags": "1101111001111010111110111011011110010100000000110000011001111100100100001221221122211221221112221111111221112112122212211121221222112222211112211111111111111111", "positions_angstrom": [[1.614, 2.622, 9.758], [1.975, 8.252, 9.592], [0.545, 3.571, 9.036], [0.478, 2.416, 12.348], [10.129, 4.203, 10.216], [0.561, 3.34, 18.24], [7.256, 1.09, 13.327], [4.433, 6.752, 5.449], [5.133, 9.379, 5.945], [8.864, 9.384, 10.8], [4.851, 5.448, 9.686], [8.716, 4.899, 10.586], [-0.047, 10.117, 12.797], [8.955, 9.348, 7.086], [6.042, 8.956, 12.005], [5.259, 4.156, 5.505], [3.327, 4.825, 12.57], [10.105, 8.847, 11.711], [3.924, 6.328, 12.367], [5.055, 1.414, 10.568], [8.686, 4.959, 12.188], [8.358, 6.497, 8.339], [3.652, 7.58, 13.366], [8.688, 1.488, 12.695], [6.215, 2.238, 12.898], [4.256, 7.725, 7.886], [8.806, 6.393, 9.896], [1.905, 4.544, 11.932], [6.817, 6.023, 8.263], [6.8, 10.107, 12.851], [9.81, 7.704, 12.842], [6.752, 7.532, 12.062], [5.982, 0.431, 9.644], [9.848, 2.943, 8.062], [9.446, 10.3, 8.3], [4.502, 8.867, 12.651], [4.066, 5.213, 5.883], [1.16, 1.657, 10.964], [5.896, 3.523, 7.915], [5.955, 1.586, 5.99], [10.474, 4.151, 5.772], [6.244, 3.152, 6.37], [1.408, 8.662, 8.123], [2.59, 8.597, 5.882], [10.284, 9.016, 6.16], [8.441, 7.936, 7.66], [1.859, 4.447, 15.113], [10.274, 0.999, 10.391], [6.064, 0.06, 6.604], [7.864, 3.404, 6.183], [1.165, 8.214, 6.59], [2.559, 4.74, 5.436], [1.379, 4.453, 7.939], [7.55, 0.87, 9.721], [2.282, 0.861, 11.674], [1.242, 4.994, 6.387], [0.971, 6.608, 6.418], [2.504, 6.68, 9.473], [10.202, 1.21, 13.195], [9.026, 0.172, 9.797], [5.816, 9.519, 10.496], [7.291, 4.228, 10.056], [9.262, 3.897, 6.847], [3.867, 6.323, 8.676], [3.155, 9.184, 9.963], [5.434, 0.229, 8.103], [4.122, 8.143, 6.288], [0.763, 8.373, 10.71], [6.134, 4.733, 8.977], [9.126, 5.378, 7.489], [7.634, 10.082, 6.446], [3.843, 5.244, 7.482], [4.165, 1.956, 16.566], [5.699, 7.112, 20.528], [5.698, 9.835, 20.334], [0.474, 1.826, 16.85], [9.199, 7.111, 20.526], [7.451, 4.626, 22.289], [7.625, 6.266, 13.234], [3.966, 0.119, 18.705], [9.201, 9.835, 20.335], [0.448, 2.185, 22.339], [9.199, 3.333, 21.916], [9.36, 4.658, 18.157], [7.501, 1.623, 16.764], [3.948, 4.626, 22.289], [9.197, 1.861, 20.526], [0.651, 7.236, 16.794], [3.948, 7.434, 22.341], [7.448, 2.184, 22.344], [9.076, 9.611, 18.252], [0.182, 8.302, 15.239], [1.81, 5.583, 16.34], [9.2, 8.582, 21.918], [0.449, 7.434, 22.34], [0.45, 9.876, 22.291], [5.337, 8.168, 17.123], [2.226, 4.532, 18.178], [9.283, 6.199, 16.854], [6.154, 5.03, 13.875], [2.068, 3.158, 16.105], [7.427, 8.404, 18.704], [0.53, 0.608, 18.659], [0.448, 4.626, 22.289], [2.2, 3.332, 21.916], [7.318, 7.144, 17.007], [3.846, 5.758, 18.7], [7.609, 0.939, 14.894], [7.449, 9.875, 22.291], [7.434, 5.53, 18.613], [4.368, 7.256, 14.839], [9.201, 4.586, 20.332], [2.279, 0.745, 16.737], [2.2, 9.834, 20.334], [5.7, 4.586, 20.333], [5.7, 1.861, 20.528], [5.625, 0.508, 16.681], [5.7, 3.332, 21.916], [7.448, 5.997, 20.815], [4.451, 3.677, 12.296], [8.92, 3.111, 16.951], [0.353, 8.607, 18.194], [2.2, 1.86, 20.526], [7.464, 0.557, 18.608], [3.949, 2.185, 22.342], [3.949, 0.746, 20.817], [5.508, 4.615, 18.18], [7.45, 7.434, 22.343], [2.198, 4.586, 20.333], [2.199, 8.582, 21.917], [10.515, 1.245, 14.765], [2.64, 8.221, 16.977], [0.448, 5.996, 20.815], [5.7, 8.582, 21.918], [0.448, 0.746, 20.816], [2.198, 7.112, 20.524], [3.949, 9.876, 22.292], [9.361, 0.552, 16.837], [3.804, 3.279, 18.088], [2.146, 9.836, 18.168], [6.154, 2.914, 17.419], [7.448, 0.746, 20.817], [3.948, 5.997, 20.815], [5.785, 9.731, 18.229], [8.357, 8.836, 16.505], [5.701, 6.105, 15.017], [0.622, 7.926, 13.809], [4.792, 2.779, 15.006], [9.378, 9.869, 15.17], [5.205, 2.461, 11.705], [5.429, 3.532, 13.744], [0.565, 5.854, 18.67], [0.536, 4.36, 14.231], [3.734, 10.324, 11.237], [0.779, 3.965, 12.75], [3.147, 4.767, 14.223], [4.042, 7.83, 16.306], [2.108, 7.906, 13.507], [5.794, 5.661, 16.543], [7.154, 7.063, 14.971]]}, "run_times": ["melt and quench of 2 cells with the learned potential PET-MAD, 64 runs (160 atoms): 1,995 to 9,053 s each on 4 vCPUs (AMD EPYC, Intel Xeon).", "r²SCAN relaxation, 128 runs (160 atoms): 138 to 1,126 s each on 16 vCPUs (AMD EPYC, Intel Xeon).", "HSE06 single point, 4 runs (160 atoms): 583 to 738 s each on 16 vCPUs (Intel Xeon)."]}